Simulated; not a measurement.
{"material": "amorphous SiO₂/largely crystalline HfO₂ with an oxide layer of Mg, at 3.6×10¹⁴ cations/cm²", "family": "thinner and thicker dipole layers between amorphous silica and largely crystalline hafnia", "design": {"dopant": "Mg", "codopant": null, "share": 50, "cations": 4}, "added_cations_1e14_per_cm2": {"Mg": 3.63}, "method": "Learned potentials made this structure. NEP89 quenched the two films, and PET-MAD relaxed them, and then, with every mass set to 25 u, melted the middle of the stack at 5000 K, held it at 3200 K for 4.5 ps, cooled it to 1400 K in 9 ps and then to 100 K, and relaxed it. r²SCAN at 500 eV (PAW, Γ point, dipole correction) then relaxed it for up to 12 steps, towards 0.12 eV/Å. Atoms tagged 0 stayed where the potentials put them, and those tagged 2 moved as one body. The undoped stacks' and crystalline oxides' values were calculated beforehand in the DFT code, with the same PAW files. A threshold shift is the vacuum step of a blank, which is the same stack with a layer of HfO₂, less this stack's. The blank's layer has as many cations as this one. What HSE06 adds to the blank is taken from a blank with eight. No cell was tested for whether bonds still join the silica to the hafnia.", "check_against_measurements": "At this dose the method failed its check. With La, Al and Y, mean shifts from the blank were 0.165 V off, where predicting no shift gives 0.166, though the three came out in the measured order. From the stack with no layer, which wasn't the check's zero, they were 0.05 V off. The measured values were interpolated or scaled from other doses, and the other elements and quantities are unchecked at this one. Measured with Mg alone, in other stacks: −0.2 V (Ritzenthaler et al., ICICDT 2015) and −0.5 V (Sato et al., VLSI Symposium 2008), both at unknown doses.", "limits": "There is no silicon channel, gate metal or fixed charge, and the layer was put at the interface by hand. The potentials have no explicit long-range electrostatics. PET-MAD's energies favour large dipoles more than r²SCAN's do, so it probably exaggerates differences between layers. The slab's free faces can set its gap. The melt's height is fixed by an assumed volume for each oxide, which the added thickness mostly repeats.", "note": "This is one small glass. Its step scatters from glass to glass by 0.6 to 1.2 V, depending on the layer, so only the mean of many is a prediction. A state's shares are as the DFT code divides it among the atoms, and another division would give other shares.", "zero_of_the_shifts": "The blank only adds HfO₂ to HfO₂, which should shift nothing, yet its vacuum step lies 0.21 ± 0.05 V from that of the stack with no layer, for an unknown cause. So the zero of these shifts is unsure by about that much, and those from the blank were mostly more negative than the measured ones.", "threshold_shift_of_all_cells_V": {"mean": -0.235, "standard_error": 0.078, "cells": 127, "mean_from_the_stack_with_no_layer": -0.021}, "r2SCAN": {"vacuum_step_hafnia_less_silica_eV": -1.305, "slab_gap_eV": 4.271, "highest_filled_state_shares": {"Si": 0.0, "O": 0.95, "Hf": 0.05, "Mg": 0.0}, "lowest_empty_state_shares": {"Si": 0.01, "O": 0.45, "Hf": 0.53, "Mg": 0.01}, "threshold_shift_V": -0.016, "largest_force_left_eV_per_angstrom": 0.083, "dopants": {"Mg": {"effective_coordination_number": 4.21, "oxygen_bond_angstrom": 2.027, "share_of_its_oxygens_on_Si": 0.57, "share_of_its_oxygens_on_Hf": 0.86}}, "Si_O_Si_bridges": 39, "oxygens_on_one_Si": 18, "O_O_bonds": 0}, "structure_from_the_learned_potentials": {"cell_angstrom": [10.5, 10.5, 27.0], "elements": "Si Si O O O O Si Si O Si Si Si O O Si O O O O O Si Si Si O Si Si O O Si Si O Si O O O O O Si Si O O O O O O O O O O O Si O Si O O O Si O O O Si O O O O O O O O Si Si O O O O O Hf Hf Hf O O O Hf O O O O O Hf O Hf O Hf O O O O Hf O O Hf O Hf Hf Hf O O Hf Hf O Hf O O O O O Hf O O O O O Hf Hf Hf O Hf O Hf O O O O O O Hf O O O O O Hf O Hf Mg O Mg O O Mg Mg O", "tags": "11101110100010000010101010011111000100001110011001001010010111100110010111211111121212222121212112221222111211222212111221212112221111222222112111111111", "positions_angstrom": [[2.758, 0.906, 14.749], [8.254, 1.003, 9.085], [1.308, 6.114, 9.68], [2.651, 1.291, 7.076], [3.381, 10.375, 13.675], [0.456, 10.145, 12.219], [5.042, 5.867, 13.691], [8.625, 1.405, 5.967], [8.582, 9.533, 11.853], [2.862, 2.906, 7.007], [1.826, 6.92, 8.36], [10.411, 3.842, 5.917], [3.954, 5.85, 9.976], [6.499, 3.457, 7.24], [7.624, 4.631, 7.284], [4.256, 3.054, 6.085], [7.015, 5.874, 6.46], [8.949, 10.359, 5.544], [6.022, 9.478, 11.784], [7.37, 8.236, 5.419], [0.42, 0.611, 10.892], [3.783, 0.12, 7.114], [3.918, 4.199, 9.821], [3.461, 9.398, 6.083], [9.932, 8.947, 12.544], [7.291, 8.768, 8.625], [8.755, 1.414, 7.61], [7.907, 2.456, 18.453], [8.629, 2.958, 15.43], [7.13, 3.889, 9.985], [8.494, 3.297, 13.863], [3.678, 6.89, 11.216], [2.096, 7.242, 5.214], [6.136, 8.044, 7.735], [7.091, 1.838, 5.481], [0.133, 4.963, 11.688], [9.135, 4.276, 6.83], [0.604, 6.722, 5.701], [6.324, 7.329, 6.271], [3.176, 3.6, 8.465], [6.439, 0.601, 16.72], [0.51, 2.1, 11.499], [7.643, 2.334, 9.779], [7.843, 4.937, 8.848], [9.776, 2.42, 5.335], [7.398, 7.99, 10.016], [1.578, 8.472, 8.849], [1.421, 3.504, 6.5], [3.222, 7.095, 7.536], [7.454, 4.269, 11.523], [3.409, 7.758, 6.058], [8.639, 8.682, 7.666], [7.328, 8.558, 11.526], [4.869, 7.239, 5.549], [3.445, 8.416, 10.674], [10.0, 7.893, 5.436], [8.78, 8.806, 6.017], [1.823, 0.176, 10.17], [7.026, 10.352, 8.873], [7.639, 7.324, 12.508], [0.864, 6.352, 11.241], [2.31, 6.44, 11.99], [3.033, 3.674, 11.089], [5.224, 0.85, 6.889], [3.758, 9.966, 8.575], [1.359, 4.663, 14.037], [5.484, 3.776, 9.859], [0.204, 5.249, 5.08], [0.657, 6.54, 7.318], [2.656, 9.402, 9.607], [5.748, 2.313, 6.368], [9.612, 0.527, 9.898], [3.974, 6.244, 17.721], [4.347, 3.668, 16.523], [7.957, 2.44, 21.914], [2.472, 2.337, 13.977], [8.279, 4.369, 17.838], [3.164, 4.439, 18.009], [5.839, 9.208, 16.686], [4.858, 6.763, 12.32], [2.249, 2.374, 18.257], [2.707, 5.945, 21.908], [2.538, 7.581, 17.738], [10.399, 2.443, 21.857], [6.475, 6.019, 14.379], [7.959, 5.939, 21.909], [2.701, 9.444, 21.912], [10.353, 7.696, 19.9], [9.104, 7.692, 21.487], [9.671, 8.746, 14.145], [6.517, 9.44, 20.387], [1.945, 4.505, 16.428], [9.105, 0.689, 21.489], [9.36, 6.024, 14.415], [7.63, 4.187, 20.098], [4.869, 4.234, 13.453], [3.961, 9.22, 17.331], [3.851, 0.691, 21.487], [5.103, 0.69, 19.902], [7.632, 0.688, 20.101], [1.528, 3.516, 12.328], [5.104, 7.689, 19.9], [3.851, 7.693, 21.484], [3.853, 4.192, 21.489], [8.52, 7.698, 18.089], [9.412, 9.414, 17.341], [9.716, 3.871, 16.284], [1.268, 5.945, 20.381], [7.902, 7.374, 14.496], [7.187, 5.948, 18.358], [6.517, 5.939, 20.386], [7.631, 7.691, 20.099], [5.103, 4.19, 19.904], [10.354, 0.691, 19.901], [1.579, 9.469, 18.256], [10.4, 5.944, 21.854], [3.23, 4.207, 14.908], [6.087, 9.061, 14.669], [7.035, 9.348, 18.355], [2.381, 7.695, 20.093], [2.382, 0.694, 20.096], [3.862, 1.135, 15.957], [6.516, 2.437, 20.387], [8.219, 0.621, 17.681], [1.265, 9.445, 20.382], [1.555, 5.914, 18.391], [2.68, 0.534, 17.62], [10.395, 9.445, 21.857], [1.268, 2.443, 20.384], [2.706, 2.444, 21.913], [7.26, 3.548, 16.195], [8.893, 1.43, 15.949], [1.592, 0.287, 15.761], [1.242, 7.473, 16.152], [5.142, 9.44, 21.855], [9.104, 4.188, 21.485], [5.148, 2.44, 21.861], [5.15, 5.944, 21.86], [7.952, 9.44, 21.92], [2.382, 4.193, 20.098], [7.384, 7.806, 16.416], [0.348, 5.615, 15.777], [10.354, 4.189, 19.899], [5.343, 10.35, 13.402], [6.601, 3.264, 13.064], [5.943, 1.625, 13.914], [8.903, 4.942, 12.726], [3.808, 6.112, 14.705], [10.456, 7.606, 11.719], [5.637, 2.251, 15.934], [0.255, 9.26, 15.857], [9.515, 6.132, 17.333]]}, "structure_after_r2SCAN": {"cell_angstrom": [10.5, 10.5, 27.0], "elements": "Si Si O O O O Si Si O Si Si Si O O Si O O O O O Si Si Si O Si Si O O Si Si O Si O O O O O Si Si O O O O O O O O O O O Si O Si O O O Si O O O Si O O O O O O O O Si Si O O O O O Hf Hf Hf O O O Hf O O O O O Hf O Hf O Hf O O O O Hf O O Hf O Hf Hf Hf O O Hf Hf O Hf O O O O O Hf O O O O O Hf Hf Hf O Hf O Hf O O O O O O Hf O O O O O Hf O Hf Mg O Mg O O Mg Mg O", "tags": "11101110100010000010101010011111000100001110011001001010010111100110010111211111121212222121212112221222111211222212111221212112221111222222112111111111", "positions_angstrom": [[2.81, 0.649, 14.607], [8.267, 0.974, 9.077], [1.356, 6.049, 9.646], [2.651, 1.291, 7.076], [3.409, 10.137, 13.503], [0.475, 9.993, 12.166], [5.108, 5.663, 13.568], [8.625, 1.405, 5.967], [8.59, 9.437, 11.858], [2.862, 2.906, 7.007], [1.826, 6.92, 8.36], [10.411, 3.842, 5.917], [3.972, 5.809, 9.955], [6.499, 3.457, 7.24], [7.624, 4.631, 7.284], [4.256, 3.054, 6.085], [7.015, 5.874, 6.46], [8.949, 10.359, 5.544], [6.031, 9.368, 11.676], [7.37, 8.236, 5.419], [0.408, 0.502, 10.873], [3.783, 0.12, 7.114], [3.953, 4.169, 9.799], [3.461, 9.398, 6.083], [9.948, 8.797, 12.48], [7.291, 8.768, 8.625], [8.755, 1.414, 7.61], [8.01, 2.133, 18.294], [8.744, 2.633, 15.28], [7.152, 3.86, 9.963], [8.606, 2.987, 13.717], [3.694, 6.844, 11.196], [2.096, 7.242, 5.214], [6.136, 8.044, 7.735], [7.091, 1.838, 5.481], [0.222, 4.815, 11.616], [9.135, 4.276, 6.83], [0.604, 6.722, 5.701], [6.324, 7.329, 6.271], [3.176, 3.6, 8.465], [6.531, 0.286, 16.598], [0.451, 1.979, 11.504], [7.673, 2.308, 9.771], [7.843, 4.937, 8.848], [9.776, 2.42, 5.335], [7.462, 7.932, 9.965], [1.569, 8.456, 8.868], [1.421, 3.504, 6.5], [3.222, 7.095, 7.536], [7.493, 4.2, 11.502], [3.409, 7.758, 6.058], [8.639, 8.682, 7.666], [7.352, 8.464, 11.479], [4.869, 7.239, 5.549], [3.472, 8.37, 10.648], [10.0, 7.893, 5.436], [8.78, 8.806, 6.017], [1.84, 0.148, 10.168], [7.026, 10.352, 8.873], [7.64, 7.215, 12.432], [0.895, 6.242, 11.2], [2.321, 6.408, 11.967], [3.082, 3.58, 11.042], [5.224, 0.85, 6.889], [3.758, 9.966, 8.575], [1.467, 4.463, 13.933], [5.513, 3.74, 9.831], [0.204, 5.249, 5.08], [0.657, 6.54, 7.318], [2.674, 9.373, 9.608], [5.748, 2.313, 6.368], [9.607, 0.434, 9.871], [4.098, 5.928, 17.59], [4.47, 3.365, 16.378], [8.133, 2.116, 21.772], [2.534, 2.102, 13.871], [8.382, 4.052, 17.677], [3.286, 4.128, 17.867], [5.941, 8.889, 16.57], [4.882, 6.665, 12.282], [2.386, 2.05, 18.121], [2.883, 5.62, 21.765], [2.658, 7.265, 17.589], [10.575, 2.118, 21.714], [6.573, 5.729, 14.216], [8.135, 5.614, 21.766], [2.876, 9.119, 21.769], [10.528, 7.371, 19.758], [9.279, 7.368, 21.344], [9.726, 8.506, 14.067], [6.692, 9.115, 20.244], [2.061, 4.187, 16.295], [9.28, 0.365, 21.346], [9.445, 5.752, 14.309], [7.806, 3.862, 19.955], [4.904, 4.044, 13.261], [4.061, 8.917, 17.193], [4.027, 0.367, 21.344], [5.279, 0.366, 19.76], [7.808, 0.363, 19.958], [1.583, 3.346, 12.246], [5.279, 7.365, 19.757], [4.027, 7.368, 21.341], [4.029, 3.868, 21.346], [8.639, 7.376, 17.946], [9.526, 9.087, 17.215], [9.83, 3.548, 16.132], [1.443, 5.62, 20.238], [7.992, 7.099, 14.373], [7.3, 5.623, 18.211], [6.693, 5.614, 20.243], [7.807, 7.367, 19.956], [5.279, 3.866, 19.761], [10.53, 0.367, 19.758], [1.702, 9.146, 18.112], [10.576, 5.62, 21.711], [3.361, 3.938, 14.786], [6.132, 8.825, 14.564], [7.164, 9.031, 18.216], [2.557, 7.371, 19.95], [2.558, 0.37, 19.953], [3.951, 0.828, 15.793], [6.692, 2.113, 20.244], [8.321, 0.298, 17.525], [1.44, 9.12, 20.239], [1.684, 5.598, 18.243], [2.781, 0.211, 17.458], [10.571, 9.12, 21.714], [1.444, 2.119, 20.241], [2.882, 2.119, 21.77], [7.372, 3.233, 16.034], [8.99, 1.105, 15.797], [1.662, 0.012, 15.624], [1.344, 7.169, 16.016], [5.318, 9.115, 21.712], [9.28, 3.864, 21.342], [5.324, 2.115, 21.718], [5.325, 5.619, 21.717], [8.128, 9.116, 21.777], [2.558, 3.869, 19.955], [7.473, 7.49, 16.284], [0.467, 5.314, 15.656], [10.53, 3.865, 19.756], [5.381, 10.148, 13.332], [6.666, 3.084, 12.984], [5.995, 1.428, 13.809], [9.021, 4.653, 12.655], [3.915, 5.863, 14.642], [10.429, 7.467, 11.626], [5.746, 1.943, 15.809], [0.36, 8.958, 15.728], [9.622, 5.807, 17.21]]}, "run_times": ["melt and quench of 2 cells with the learned potential PET-MAD, 64 runs (152 atoms): 2,771 to 5,399 s each on 4 vCPUs (AMD EPYC, Intel Xeon).", "r²SCAN relaxation, 128 runs (152 atoms): 72 to 537 s each on 16 vCPUs (AMD EPYC, Intel Xeon).", "HSE06 single point, 4 runs (152 atoms): 340 to 747 s each on 16 vCPUs (AMD EPYC, Intel Xeon)."]}